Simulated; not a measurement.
{"formula": "SrPt2SnSi", "space_group": "P4/nmm", "property": "relaxed structure and formation energy", "method": {"name": "r²SCAN", "program": "our DFT code", "known_error": "On alloys and other crystals with few anions or none in our tests, it missed measured formation enthalpies by 0.05 eV per atom and volumes by 1.5% on average. Its competing phases and elements may have used any of our builds. Put on one zero, their energies agreed within 0.13 meV per atom in nine of ten, but about one magnetic run in fifty ended in another state."}, "notes": ["A learned potential took the relaxation's first steps, and DFT finished it. No distortion of lower symmetry was looked for, except any that an order of spins or orbitals brings, so the crystal may be unstable against one.", "The values with spin–orbit coupling rest on a further run, with no atom moved. All the others leave it out. In our tests on six compounds, our DFT code and VASP differed by 0.01 eV per atom on average in the coupling's effect on the formation energy.", "The hull is built from a list of measured and predicted phases of these elements, in the same method. Most of those were relaxed by a learned potential and then loosely by DFT, which in a few left the potential's cell as it was.", "In our tests the cohesive energies of 22 transition metals missed by 0.4 eV per atom on average, and a compound carries its elements' errors in proportion.", "The states at the Fermi level are averaged over about 0.1 eV.", "A label such as Pt1 counts that element's sites, in the structure's order.", "The formation energy is relative to fcc Sr (ferromagnetic in r²SCAN, unlike the real metal; the moments lower that metal by about 8 meV per Sr atom), fcc Pt, grey Sn and diamond Si.", "Our list of phases has no other structure of this formula, so none was compared.", "r²SCAN puts grey tin, the reference for Sn, about 0.1 eV per atom too far below white tin, the metal (against the real difference in Mehl et al., arXiv:2010.07168). So a metal's formation energy can be about 0.1 eV too high for each Sn atom, as our fit to measured intermetallics also finds, with a wide scatter. That changes its energy above the hull only where elemental Sn is a competing phase."], "structure": {"origin_choice": 2, "cell": {"a": 4.451, "c": 10.327}, "sites": [["Sr", "2c", 0.25, 0.25, 0.2369], ["Pt", "2a", 0.75, 0.25, 0], ["Pt", "2c", 0.25, 0.25, 0.6601], ["Sn", "2b", 0.75, 0.25, 0.5], ["Si", "2c", 0.25, 0.25, 0.89]], "relaxed_in": "r²SCAN", "before_relaxation": {"source": "a calculated one from the Open Quantum Materials Database", "space_group": "P4/nmm", "origin_choice": 2, "cell": {"a": 4.484, "c": 10.394}, "sites": [["Sr", "2c", 0.25, 0.25, 0.2364], ["Pt", "2a", 0.75, 0.25, 0], ["Pt", "2c", 0.25, 0.25, 0.6615], ["Sn", "2b", 0.75, 0.25, 0.5], ["Si", "2c", 0.25, 0.25, 0.8911]]}}, "values": {"formation_energy_eV_per_atom": -0.929, "energy_above_hull_meV_per_atom": 4, "cohesive_energy_eV_per_atom": 5.15, "band_gap_eV": 0.0, "states_at_fermi_level_per_eV_per_atom": 0.42, "unenhanced_sommerfeld_coefficient_mJ_per_K2_per_mol_of_atoms": 1.0, "density_g_per_cm3": 10.14, "volume_Å3_per_atom": 20.46, "magnetic_order": "none", "formation_energy_with_spin_orbit_eV_per_atom": -0.903, "band_gap_with_spin_orbit_eV": 0.0, "states_at_fermi_level_with_spin_orbit_per_eV_per_atom": 0.42, "dimensions_of_bonding": 3, "is_polar": false, "nearest_neighbours_Å": {"Pt–Si": 2.37, "Pt–Sn": 2.77, "Sr–Pt": 3.31}, "neighbours": {"Sr": "8 Pt (4 at 3.31 and 4 at 3.32 Å), 4 Si at 3.41 Å and 4 Sn at 3.51 Å [1 more Si at 3.58 Å]", "Pt1": "4 Si at 2.50 Å, 4 Pt at 3.15 Å and 4 Sr at 3.31 Å", "Pt2": "1 Si at 2.37 Å, 4 Sn at 2.77 Å and 4 Sr at 3.32 Å", "Sn": "4 Pt at 2.77 Å, 4 Sn at 3.15 Å and 4 Sr at 3.51 Å [distorted cuboctahedron]", "Si": "5 Pt (1 at 2.37 and 4 at 2.50 Å) and 4 Sr at 3.41 Å [1 more Sr at 3.58 Å]"}, "shortest_distances_of_other_pairs_Å": {"Si–Si": 3.88}, "lowest_mixture_of_other_formulas": [{"formula": "SrPt2Si2", "space_group": "C2/c", "share_of_atoms": 0.5, "formation_energy_eV_per_atom": -1.004, "structure_is_from": "our own calculations"}, {"formula": "SrPt2Sn2", "space_group": "P2_1/m", "share_of_atoms": 0.5, "formation_energy_eV_per_atom": -0.862, "structure_is_from": "OQMD"}], "energy_above_that_mixture_meV_per_atom": 4}, "notes_on_the_results": {"notes": ["The relaxed crystal is itself among the listed phases, one from OQMD.", "No lower state came from starting with parallel spins."]}, "run_times": {"relaxation_and_ground_state": ["The learned potential PET-MAD, first guess at the structure, which DFT may not use (10 atoms): 21 s on 4 vCPUs (Intel Xeon).", "Our DFT code, r²SCAN single point, 5 runs (10 atoms): from 11 s (75 k-points, spin-polarised) to 19 s (432 k-points) on 4 vCPUs (AMD EPYC), summing to 75 s.", "Our DFT code, r²SCAN relaxation, 2 runs (10 atoms): 11 s (196 k-points, 6 steps) and 12 s (432 k-points, 5 steps) on 16 vCPUs (AMD EPYC).", "Our DFT code, r²SCAN single point with band energies (10 atoms, 256 k-points, bands at 121 k-points): 12 s on 16 vCPUs (AMD EPYC).", "Our DFT code, r²SCAN single point with density of states (10 atoms, 147 k-points, 1,176-point k-mesh for the density of states): 9 s on 16 vCPUs (AMD EPYC).", "Our DFT code, r²SCAN+SOC single point with density of states (10 atoms, 147 k-points, 1,176-point k-mesh for the density of states): 33 s on 16 vCPUs (AMD EPYC).", "Together these used 27 vCPU-minutes."]}}